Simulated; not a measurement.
{"formula": "NiMn2(PO4)3", "space_group": "C2", "property": "electronic permittivity and Born charges", "method": {"name": "HSE06 perturbation theory, with the ions held, on the structure from r²SCAN+U (U = 2.4 eV on Ni and 1.7 eV on Mn), in its magnetic order", "program": "dft", "known_error": "In our tests of HSE06 on 15 magnetic insulators, beside four in which it gave no value or didn't finish, the electronic permittivity was typically 6% from the measured one, and no crystal's mean error was much over 10%, except in two compounds of Eu, whose values were 20 and 51% too high."}, "notes": ["The indices and the reflectance, at normal incidence, hold well below the gap and above the vibrations, and the polarisability is by Clausius and Mossotti's relation. A single permittivity is a mean over directions, and the single index and the reflectance follow from the mean electronic permittivity. The principal indices are listed lowest first, and the birefringence is their spread.", "Tensors have x along a and y in the plane of a and b, and a Born tensor is that of the atom at its site's listed position, with a row for each direction of the field. An element's sites are numbered in the structure's order.", "The structure's stability wasn't tested in HSE06.", "The remaining notes are on the crystal's structure and ground state.", "In our tests on oxides, the gap in r²SCAN with a U missed measured ones by 0.5 eV on average, and was about as often too wide as too narrow.", "r²SCAN+U can choose the wrong magnetic order, or give one to a crystal that really has none.", "With a U, an order of the d orbitals can distort a crystal far more than it really does."], "caution": "Some of these results are doubtful; see the notes after them.", "values": {"electronic_permittivity": 3.82, "refractive_index": 1.95, "principal_refractive_indices": [1.934, 1.948, 1.98], "birefringence": 0.046, "reflectance_below_the_gap": 0.104, "electronic_polarisability_Å3_per_formula_unit": 24.1, "electronic_permittivity_tensor": [[3.9, 0, -0.06], [0, 3.8, 0], [-0.06, 0, 3.76]], "born_charges_e": [{"site": "Ni", "mean": 2.34, "tensor": [[3.02, 0.01, -0.44], [0.05, 2.02, 0.2], [-0.37, -0.04, 1.99]]}, {"site": "Mn1", "mean": 4.55, "tensor": [[4.96, 0.07, -0.13], [-0.07, 4.25, -0.11], [-0.2, 0.19, 4.44]]}, {"site": "Mn2", "mean": 3.91, "tensor": [[4.07, -0.37, 0.2], [-0.1, 3.82, 0.06], [0.35, -0.35, 3.84]]}, {"site": "P1", "mean": 4.78, "tensor": [[4.91, 0, -0.66], [0, 5.15, 0], [-0.17, 0, 4.28]]}, {"site": "P2", "mean": 4.13, "tensor": [[3.0, 0, -0.54], [0, 4.37, 0], [1.56, 0, 5.03]]}, {"site": "P3", "mean": 4.39, "tensor": [[3.77, -0.95, 1.1], [0.55, 5.04, -0.36], [0.53, 0.18, 4.35]]}, {"site": "P4", "mean": 4.83, "tensor": [[4.96, 0.43, 0.58], [-0.36, 4.43, -0.25], [-0.24, -0.4, 5.11]]}, {"site": "O1", "mean": -2.18, "tensor": [[-3.8, 1.01, -1.1], [1.01, -1.28, 0.42], [-1.1, 0.5, -1.46]]}, {"site": "O2", "mean": -2.08, "tensor": [[-3.13, -0.88, -0.98], [-0.94, -1.52, -0.3], [-1.33, -0.64, -1.59]]}, {"site": "O3", "mean": -2.18, "tensor": [[-2.58, 1.62, 0.69], [1.72, -2.82, -0.66], [0.73, -0.69, -1.13]]}, {"site": "O4", "mean": -1.85, "tensor": [[-1.79, -0.92, 0.38], [-1.11, -2.4, 0.34], [0.04, 0.27, -1.35]]}, {"site": "O5", "mean": -1.92, "tensor": [[-1.32, 0.07, 0.27], [0.26, -1.6, 1.15], [-0.36, 1.26, -2.85]]}, {"site": "O6", "mean": -2.04, "tensor": [[-1.81, -0.31, -0.06], [-0.54, -2.1, -1.24], [-0.26, -0.89, -2.23]]}, {"site": "O7", "mean": -2.18, "tensor": [[-1.74, -0.56, 1.17], [-0.6, -1.35, 1.16], [1.41, 1.12, -3.43]]}, {"site": "O8", "mean": -1.89, "tensor": [[-1.47, 0.44, 0.65], [0.3, -1.62, -0.75], [0.77, -0.62, -2.58]]}, {"site": "O9", "mean": -1.97, "tensor": [[-1.44, 0.69, 0.1], [0.13, -3.57, -0.22], [0.15, -0.43, -0.91]]}, {"site": "O10", "mean": -2.07, "tensor": [[-1.62, -0.02, 0.18], [0.17, -3.33, 0.2], [0.3, 0.63, -1.27]]}, {"site": "O11", "mean": -2.11, "tensor": [[-2.06, -0.62, -0.87], [-0.23, -1.31, -0.63], [-0.49, -0.92, -2.96]]}, {"site": "O12", "mean": -2.0, "tensor": [[-1.98, 0.81, -1.13], [0.41, -1.42, 1.0], [-0.62, 0.88, -2.61]]}]}, "structure": {"cell": {"a": 14.202, "b": 8.482, "c": 8.458, "beta": 125}, "sites": [["Ni", "4c", 0.2488, 0, 0.2458], ["Mn", "4c", 0.1076, 0.5008, 0.8903], ["Mn", "4c", 0.1107, 0.001, 0.3957], ["P", "2a", 0, 0.7881, 0], ["P", "2b", 0, 0.7025, 0.5], ["P", "4c", 0.1465, 0.1485, 0.7941], ["P", "4c", 0.1474, 0.3555, 0.2848], ["O", "4c", 0.031, 0.3955, 0.2452], ["O", "4c", 0.0339, 0.0946, 0.7577], ["O", "4c", 0.0546, 0.687, 0.9228], ["O", "4c", 0.0673, 0.7958, 0.4461], ["O", "4c", 0.0912, 0.5899, 0.6659], ["O", "4c", 0.0971, 0.8919, 0.1592], ["O", "4c", 0.1598, 0.416, 0.1284], ["O", "4c", 0.1618, 0.1089, 0.6377], ["O", "4c", 0.1663, 0.3306, 0.8196], ["O", "4c", 0.1689, 0.1777, 0.2982], ["O", "4c", 0.2339, 0.4341, 0.4847], ["O", "4c", 0.238, 0.0749, 0.996]], "relaxed_in": "r²SCAN+U (U = 2.4 eV on Ni and 1.7 eV on Mn)", "starting_structure": "a calculated one from the Materials Project"}, "ground_state": {"method": "r²SCAN+U", "program": "dft", "energy_above_hull_meV_per_atom": 41, "magnetic_order": "antiferromagnetic"}, "notes_on_the_results": {"notes": ["Where the gap without exact exchange is narrow or closed, as it is here, HSE06's electronic permittivity can be far off.", "The remaining notes are on the crystal's structure and ground state.", "In a separate calculation of its elastic constants at 0 K, a strain lowered the structure's energy, so it came out mechanically unstable. These values are for it undistorted.", "The crystal's relaxation began in space group R-3c with 36 atoms in the primitive cell, and didn't keep that symmetry."]}, "run_times": {"this_property": ["HSE06 single point (36 atoms, 24 k-points, spin-polarised): 15 min on 16 vCPUs (AMD EPYC).", "HSE06 DFPT permittivity and Born charges with their ground state (36 atoms, 24 k-points, further k-points of its own for the field's response, spin-polarised): 42 min on 32 vCPUs (Intel Xeon).", "Together these used 26 vCPU-hours."]}}